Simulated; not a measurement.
{"material": "amorphous Si₇₃Y₂₂B₅ oxide", "family": "silicate glasses and oxynitrides", "design": {"base": "Si", "second": "Y", "second_percent": 22, "third": "B", "third_percent": 5, "fourth": null, "fourth_percent": 0, "nitrogen": 0}, "nominal_atomic_percent": {"B": 1.75, "O": 65.1, "Si": 25.48, "Y": 7.68}, "method": "One cell of this glass, which learned potentials quenched from the melt and DFT then relaxed. One cell's values scatter about the glass's. Springs kept the hot anions from pairing. So fast a quench leaves more disorder than a real glass has, and the composition may really crystallise or unmix. VASP then calculated the cells in r²SCAN+rVV10 at one k-point, without spin. A cell counts as relaxed if no force is over 0.15 eV/Å. A learned potential proposes how the ions follow a strain or a field, and directions in which it slides are pinned. That can leave one cell's modulus a fifth too high. The moduli are Voigt's averages, an upper bound. Neighbours are counted within 1.32 times the cation's usual distance to its three nearest anions, and their means are over the cations. The mean bond length averages each kind of bond's median. The formation energy is from the elements' crystals and molecules, whose runs had their own cutoff and k-meshes, with no correction. The electrons' responses are plain r²SCAN's. The spectrum is of independent electrons on a finer mesh, with the empty bands raised by HSE06's shift. Tauc's line is fitted where α is 30,000 to 200,000 per cm, and no gap is given where it ends well below the cells' lowest transitions. The index is at 633 nm, from ε∞ in a finite field, with that spectrum's dispersion.", "check_against_measurements": {"summary": "Against measurements on dense films and bulk glasses of oxides and oxynitrides, this method's mean error, and its root-mean-square error in a change, were: density 1% low and 5% (45 cases); Young's modulus 18% low and 21% (29 cases); index 1% high and 3% (34 cases); dielectric constant κ 3% low and 37% (76 cases); Tauc gap 13% low and 23% (31 cases, and 1 with no value). Over amorphous materials of all sorts, they were 1% high and 2% for 50 bond lengths, and 1% high and 13% for 53 coordination numbers. No formation energy or thermal conductivity was compared.", "properties": {"density": {"bar": "met", "least_change_taken_as_resolved": "12%"}, "Young's modulus": {"bar": "missed, with an error in a change of 21% (23% among films), against a bar of 11% and 64% for predicting no change", "least_change_taken_as_resolved": "26%"}, "refractive index": {"bar": "missed, with an error in a change of 4.1% among films, against a bar of 3.5% and 19% for predicting no change", "least_change_taken_as_resolved": "7%"}, "dielectric constant κ": {"bar": "missed, with an error in a change of 37% (45% among films), against a bar of 15% and 90% for predicting no change", "least_change_taken_as_resolved": "57%"}, "Tauc gap": {"bar": "missed, with an error in a change of 23%, against a bar of 9% and 39% for predicting no change", "least_change_taken_as_resolved": "26%"}, "mean bond length": {"bar": "missed, with an error in a change of 2.7% among films, against a bar of 2% and 22% for predicting no change", "least_change_taken_as_resolved": "4%"}, "mean coordination number": {"bar": "missed, with an error in a change of 13% (15% among films), against a bar of 10% and 69% for predicting no change", "least_change_taken_as_resolved": "17%"}}}, "atoms_in_the_cell": {"B": 2, "O": 67, "Si": 26, "Y": 8}, "density_g_per_cm3": 2.923, "youngs_modulus_gpa": 68.089, "mean_coordination": 4.417, "mean_bond_length_angstrom": 1.833, "formation_energy_ev_per_atom": -3.134, "static_dielectric_constant": 6.09, "refractive_index": 1.592, "tauc_gap_ev": 6.608, "bulk_modulus_gpa": 44.086, "shear_modulus_gpa": 27.398, "electronic_dielectric_constant": 2.499, "hse06_gap_between_levels_at_gamma_ev": 5.787, "failures": [], "structure_from_the_learned_potential": {"cubic_cell_side_angstrom": 11.34, "positions_angstrom": {"B": [[2.409, 3.362, 10.995], [10.449, 2.614, 5.611]], "O": [[3.829, 8.234, 1.847], [4.25, 3.853, 7.829], [3.37, 2.865, 2.303], [10.316, 10.158, 3.217], [4.759, 10.042, 9.155], [6.059, 3.687, 9.762], [10.901, 0.01, 10.011], [9.806, 1.014, 0.925], [10.002, 3.719, 4.905], [0.053, 10.247, 0.803], [5.918, 3.577, 1.006], [6.36, 5.476, 7.954], [1.31, 1.128, 2.555], [6.114, 7.65, 6.489], [7.057, 9.112, 9.857], [1.498, 4.292, 10.675], [6.71, 2.896, 7.389], [10.012, 8.42, 5.165], [9.331, 3.426, 11.3], [4.06, 0.722, 7.703], [9.278, 7.788, 10.237], [5.548, 10.367, 0.378], [9.27, 4.751, 8.989], [8.85, 10.115, 0.099], [6.844, 5.362, 5.354], [1.613, 4.112, 7.737], [2.43, 9.074, 10.788], [8.023, 2.509, 2.138], [1.794, 6.498, 3.167], [5.084, 8.778, 4.305], [8.488, 10.652, 4.923], [0.093, 8.119, 7.433], [2.73, 6.55, 0.104], [3.712, 3.687, 10.848], [3.43, 0.349, 1.212], [3.178, 4.947, 5.718], [8.495, 2.153, 9.232], [0.376, 5.847, 0.913], [5.566, 10.167, 6.612], [7.389, 8.069, 0.866], [10.474, 3.172, 2.275], [1.994, 2.104, 0.13], [3.097, 6.248, 8.072], [5.812, 1.139, 2.113], [4.8, 8.018, 10.804], [1.138, 9.296, 5.262], [6.572, 0.474, 8.45], [11.036, 2.892, 9.325], [10.579, 10.581, 6.464], [11.076, 2.618, 6.78], [8.095, 8.353, 3.599], [1.091, 3.699, 3.957], [2.057, 10.438, 8.293], [4.904, 5.9, 3.453], [0.731, 6.67, 9.67], [1.58, 9.75, 2.848], [7.413, 5.826, 2.985], [1.675, 1.567, 8.42], [10.649, 5.61, 3.302], [11.044, 7.942, 2.248], [3.515, 8.46, 6.292], [6.063, 3.482, 3.601], [2.112, 0.637, 5.944], [10.251, 1.342, 5.0], [8.531, 1.067, 6.884], [5.163, 1.489, 10.933], [8.531, 6.617, 6.754]], "Si": [[2.513, 1.677, 1.698], [7.559, 1.673, 8.03], [0.703, 2.847, 8.084], [9.392, 2.52, 1.28], [3.377, 8.037, 0.297], [10.952, 3.969, 3.558], [8.198, 8.681, 10.973], [5.019, 0.47, 0.853], [6.246, 5.091, 3.829], [5.578, 9.375, 10.393], [5.263, 11.022, 7.947], [5.8, 3.982, 8.197], [6.429, 2.651, 2.233], [0.144, 9.493, 2.22], [11.198, 9.061, 6.171], [0.396, 6.489, 2.368], [10.134, 11.052, 0.029], [3.039, 4.85, 7.31], [9.149, 9.412, 4.125], [2.47, 0.451, 7.473], [1.342, 5.888, 10.922], [5.062, 8.763, 5.941], [6.94, 6.304, 6.732], [9.512, 3.357, 9.685], [5.206, 3.115, 10.976], [9.404, 0.216, 5.898]], "Y": [[2.244, 8.119, 8.361], [8.878, 6.426, 4.515], [10.034, 6.697, 8.679], [6.083, 7.778, 2.46], [2.858, 8.33, 3.996], [3.032, 4.554, 3.668], [0.904, 0.114, 4.34], [1.634, 11.153, 10.395]]}}, "structure_relaxed_by_dft": {"cubic_cell_side_angstrom": 11.292, "positions_angstrom": {"B": [[2.422, 3.322, 10.922], [10.368, 2.634, 5.621]], "O": [[3.837, 8.197, 1.824], [4.235, 3.818, 7.824], [3.328, 2.844, 2.273], [10.266, 10.127, 3.179], [4.721, 9.996, 9.091], [6.074, 3.666, 9.74], [10.825, 11.283, 9.904], [9.772, 1.036, 0.869], [9.897, 3.722, 4.888], [0.019, 10.194, 0.752], [5.915, 3.526, 1.035], [6.306, 5.493, 7.95], [1.261, 1.107, 2.48], [6.123, 7.665, 6.471], [7.028, 9.032, 9.761], [1.508, 4.253, 10.619], [6.712, 2.914, 7.362], [9.989, 8.383, 5.125], [9.239, 3.47, 0.002], [4.032, 0.761, 7.672], [9.298, 7.79, 10.183], [5.54, 10.281, 0.354], [9.197, 4.745, 8.941], [8.755, 10.1, 0.078], [6.786, 5.352, 5.355], [1.591, 4.124, 7.726], [2.417, 9.032, 10.732], [8.018, 2.471, 2.197], [1.788, 6.454, 3.146], [5.074, 8.756, 4.271], [8.455, 10.613, 4.912], [0.14, 8.054, 7.371], [2.711, 6.504, 0.124], [3.723, 3.662, 10.804], [3.432, 0.314, 1.22], [3.172, 4.94, 5.717], [8.457, 2.14, 9.242], [0.357, 5.787, 0.9], [5.548, 10.176, 6.558], [7.352, 8.003, 0.822], [10.465, 3.155, 2.27], [2.015, 2.046, 0.075], [3.124, 6.221, 8.084], [5.81, 1.085, 2.123], [4.763, 7.947, 10.699], [1.16, 9.289, 5.221], [6.533, 0.495, 8.442], [10.974, 2.905, 9.347], [10.539, 10.524, 6.462], [10.954, 2.692, 6.805], [8.055, 8.31, 3.572], [1.065, 3.632, 4.037], [2.035, 10.415, 8.214], [4.862, 5.855, 3.441], [0.736, 6.632, 9.616], [1.58, 9.706, 2.798], [7.386, 5.761, 2.986], [1.642, 1.587, 8.392], [10.615, 5.578, 3.303], [10.992, 7.904, 2.212], [3.516, 8.435, 6.274], [6.028, 3.43, 3.629], [2.085, 0.731, 5.9], [10.226, 1.351, 5.013], [8.507, 1.069, 6.884], [5.163, 1.461, 10.893], [8.512, 6.579, 6.725]], "Si": [[2.496, 1.639, 1.659], [7.536, 1.68, 8.022], [0.665, 2.871, 8.086], [9.358, 2.523, 1.29], [3.366, 7.989, 0.282], [10.899, 3.942, 3.573], [8.168, 8.638, 10.899], [5.017, 0.429, 0.851], [6.202, 5.048, 3.834], [5.553, 9.303, 10.31], [5.231, 11.006, 7.907], [5.787, 3.981, 8.183], [6.421, 2.6, 2.267], [0.138, 9.458, 2.177], [11.177, 9.021, 6.13], [0.385, 6.45, 2.346], [10.058, 11.012, 11.272], [3.035, 4.83, 7.311], [9.107, 9.375, 4.095], [2.443, 0.497, 7.425], [1.333, 5.844, 10.87], [5.059, 8.756, 5.908], [6.911, 6.299, 6.723], [9.445, 3.371, 9.684], [5.213, 3.089, 10.945], [9.373, 0.217, 5.895]], "Y": [[2.277, 8.101, 8.328], [8.842, 6.376, 4.502], [10.013, 6.67, 8.619], [6.069, 7.729, 2.439], [2.858, 8.292, 3.962], [3.002, 4.505, 3.679], [0.907, 0.139, 4.3], [1.599, 11.101, 10.32]]}}, "run_times": ["melt and quench on the learned potential PET-MAD-S 1.6 (with VASP's single points, to correct its pressure), 6 runs (98 to 103 atoms): 6,426 to 7,910 s each on 4 vCPUs (AMD EPYC).", "r²SCAN+rVV10 relaxation in VASP, 6 runs (98 to 103 atoms): 232 to 1,391 s each on 16 vCPUs (AMD EPYC, Intel Xeon).", "r²SCAN response to a field in VASP, 4 runs (98 to 103 atoms): 1,070 to 2,372 s each on 16 vCPUs (AMD EPYC, Intel Xeon).", "r²SCAN response to a field in VASP (again, by damped steps, as the Born charges had missed their sum rule), 3 runs (103 atoms): 2,059 to 5,847 s each on 16 vCPUs (AMD EPYC).", "r²SCAN+rVV10 force constants in VASP, 4 runs (98 to 103 atoms): 565 to 871 s each on 16 vCPUs (AMD EPYC).", "r²SCAN+rVV10 elastic constants in VASP, 6 runs (98 to 103 atoms): 1,012 to 1,666 s each on 16 vCPUs (AMD EPYC).", "HSE06 levels in VASP, 4 runs (98 to 103 atoms): 246 to 375 s each on 16 vCPUs (AMD EPYC, Intel Xeon).", "r²SCAN optical spectrum in VASP, 4 runs (98 to 103 atoms): 413 to 1,272 s each on 16 vCPUs (AMD EPYC, Intel Xeon)."]}